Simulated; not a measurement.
{"formula": "Pb2Ga2S5", "space_group": "Pbca", "property": "electric field gradients and quadrupole couplings", "method": {"name": "r²SCAN", "program": "dft", "known_error": "In our tests on 74 crystals, 83 quadrupole couplings of various elements lay typically 10% from the measured ones, and within 25% four times in five, though small ones can be far off."}, "notes": ["The gradients are for atoms at rest. Vzz is the tensor's principal value of largest size. A coupling is the size of eQVzz/h, for the isotope's tabulated quadrupole moment Q (Stone, IAEA, INDC(NDS)-0833, 2021). A site's number counts its element's sites in the structure's order.", "Spin–orbit coupling is left out, which can move the gradients at and beside Pb. In our tests it moved some heavy elements' by next to nothing, and Bi's in Bi₂Se₃ by over half.", "We haven't compared a gradient at Pb1 and Pb2 with measurement, so the known error doesn't cover it.", "The remaining notes are on the crystal's structure and ground state.", "The gap in r²SCAN is typically 20 to 30% too narrow, by our tests.", "With spin–orbit coupling a gap in r²SCAN is usually too narrow, so it needn't be nearer the real one than the gap without."], "caution": "Some of these results are doubtful; see the notes after them.", "structure": {"cell": {"a": 11.195, "b": 12.542, "c": 12.097}, "sites": [["Pb", "8c", 0.0112, 0.2099, 0.0088], ["Pb", "8c", 0.2359, 0.6919, 0.7484], ["Ga", "8c", 0.0648, 0.5421, 0.2011], ["Ga", "8c", 0.2332, 0.0272, 0.4593], ["S", "8c", 0.0092, 0.7135, 0.2114], ["S", "8c", 0.0742, 0.5655, 0.8851], ["S", "8c", 0.092, 0.0288, 0.8764], ["S", "8c", 0.2446, 0.032, 0.1357], ["S", "8c", 0.245, 0.2059, 0.4696]], "relaxed_in": "r²SCAN", "starting_structure": "a calculated one from the Materials Project"}, "values": {"sites": {"Pb1": {"Vzz_1e21_V_per_m2": 18.7, "asymmetry": 0.65}, "Pb2": {"Vzz_1e21_V_per_m2": -14.7, "asymmetry": 0.42}, "Ga1": {"Vzz_1e21_V_per_m2": 3.96, "asymmetry": 0.8, "Vzz_axis": "at 89° to its shortest bond (to S)", "isotope": "69Ga", "quadrupole_coupling_size_MHz": 16.4, "highest_NQR_line_MHz": 9.03}, "Ga2": {"Vzz_1e21_V_per_m2": -2.96, "asymmetry": 0.7, "Vzz_axis": "at 14° to its shortest bond (to S)", "isotope": "69Ga", "quadrupole_coupling_size_MHz": 12.2, "highest_NQR_line_MHz": 6.61}, "S1": {"Vzz_1e21_V_per_m2": 5.95, "asymmetry": 0.42, "isotope": "33S", "quadrupole_coupling_size_MHz": 9.98, "highest_NQR_line_MHz": 5.13}, "S2": {"Vzz_1e21_V_per_m2": -8.8, "asymmetry": 0.8, "isotope": "33S", "quadrupole_coupling_size_MHz": 14.8, "highest_NQR_line_MHz": 8.13}, "S3": {"Vzz_1e21_V_per_m2": -8.56, "asymmetry": 0.7, "isotope": "33S", "quadrupole_coupling_size_MHz": 14.4, "highest_NQR_line_MHz": 7.76}, "S4": {"Vzz_1e21_V_per_m2": -7.94, "asymmetry": 0.73, "isotope": "33S", "quadrupole_coupling_size_MHz": 13.3, "highest_NQR_line_MHz": 7.23}, "S5": {"Vzz_1e21_V_per_m2": 6.0, "asymmetry": 0.45, "isotope": "33S", "quadrupole_coupling_size_MHz": 10.1, "highest_NQR_line_MHz": 5.2}}}, "ground_state": {"method": "r²SCAN", "program": "dft", "energy_above_hull_meV_per_atom": 1, "magnetic_order": "none"}, "notes_on_the_results": {"notes": ["By Löwdin's projections, Ga1's p orbital along the axis of Vzz holds 0.54 electrons, and the two across it 0.58 each on average; Ga2's p orbital along the axis of Vzz holds 0.59 electrons, and the two across it 0.55 each on average. These counts move charge from anions to cations, so they compare only between sites with like neighbours, and to about 0.03 electron. In our tests an imbalance of under 0.2 electron followed the gradient poorly.", "Where the asymmetry is near 1, Vzz's sign and axis say little.", "The remaining notes are on the crystal's structure and ground state.", "The ground state's band edges weren't searched for again with spin–orbit coupling, so its gap with that may be too wide."]}, "run_times": {"this_property": ["r²SCAN single point with electric field gradients (72 atoms, 36 k-points): 1.9 min on 16 vCPUs (Intel Xeon).", "r²SCAN single point (72 atoms, 36 k-points): 84 s on 16 vCPUs (AMD EPYC).", "Together these used 53 vCPU-minutes."]}}